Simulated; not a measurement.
{"formula": "PmCoH6", "space_group": "R-3m", "property": "relaxed structure and formation energy", "method": {"name": "r²SCAN", "program": "our DFT code", "known_error": "On compounds of trivalent lanthanides with 4f in the core in our tests, it missed measured volumes by 1.5% and five formation enthalpies by 0.1 eV per atom on average. Its competing phases and elements may have used any of our builds. Put on one zero, their energies agreed within 0.13 meV per atom in nine of ten, but about one magnetic run in fifty ended in another state."}, "notes": ["A learned potential took the relaxation's first steps, and DFT finished it. No distortion of lower symmetry was looked for, except any that an order of spins or orbitals brings, so the crystal may be unstable against one.", "The hull is built from a list of measured and predicted phases of these elements, in the same method. Most of those were relaxed by a learned potential and then loosely by DFT, which in a few left the potential's cell as it was.", "The density takes Pm's mass number as 145.", "The formation energy leaves out zero-point energy, which matters with so much hydrogen.", "Our list of phases has no other structure of this formula, so none was compared.", "Pm is calculated as trivalent, with its 4f electrons held in the core, so their moment and levels are left out. Its PAW file is pslibrary's, regenerated with an added f projector that was set by agreement with VASP.", "Holding 4f in the core leaves false steps in formation energy from one lanthanide to the next. The energy above the hull mostly cancels these steps. A frozen 4f shell overstates the lanthanides' contraction. In our r²SCAN tests against measured cells, insulators' volumes were typically 2% too large with Pr or Nd and 1 to 2% too small with Dy to Tm, against 0.5% too large with Y, La or Lu.", "Promethium has no stable isotope, so this crystal is radioactive.", "The gap in r²SCAN is usually too narrow, but the 4f levels that are left out, above all Pr's and Tb's, can really lie inside a wide gap, and make the real one narrower still."], "structure": {"cell": {"a": 4.405, "c": 11.205}, "sites": [["Pm", "3a", 0, 0, 0], ["Co", "3b", 0, 0, 0.5], ["H", "18h", 0.1679, 0.8321, 0.2404]], "relaxed_in": "r²SCAN", "before_relaxation": {"source": "a calculated one from the Alexandria database", "space_group": "R-3m", "cell": {"a": 4.399, "c": 11.035}, "sites": [["Pm", "3a", 0, 0, 0], ["Co", "3b", 0, 0, 0.5], ["H", "18h", 0.1641, 0.8359, 0.2405]]}}, "values": {"formation_energy_eV_per_atom": -0.424, "energy_above_hull_meV_per_atom": 0, "band_gap_eV": 2.05, "gap_is_direct": false, "least_direct_gap_eV": 2.24, "density_g_per_cm3": 5.55, "volume_Å3_per_atom": 7.85, "magnetic_order_without_4f_moments": "none", "dimensions_of_bonding": 3, "is_polar": false, "nearest_neighbours_Å": {"Co–H": 1.51, "Pm–H": 2.44}, "neighbours": {"Pm": "12 H at 2.44 Å and 6 Co at 3.16 Å", "Co": "6 H at 1.51 Å and 6 Pm at 3.16 Å [CoH₆ octahedron]", "H": "1 Co at 1.51 Å and 2 Pm at 2.44 Å"}, "lowest_mixture_of_other_formulas": [{"formula": "PmCoH4", "space_group": "Cmcm", "share_of_atoms": 0.75, "formation_energy_eV_per_atom": -0.531, "structure_is_from": "Alexandria"}, {"formula": "H2", "share_of_atoms": 0.25}], "energy_above_that_mixture_meV_per_atom": -26}, "notes_on_the_results": {"notes": ["Through its 12 H, Pm shares edges with 6 Pm and 6 Co. Through its 6 H, Co shares edges with 6 Pm.", "The formation energy is relative to double hcp Pm, ferromagnetic fcc Co (lower in r²SCAN than its usual form) and H₂ molecules.", "The relaxed crystal is itself among the listed phases, one from Alexandria.", "No moments survive from a start with parallel spins.", "The band gap is indirect, from a point near k = (0, 0.22, 0.78) to the zone-boundary point k = (0, 0.5, 1). The least direct gap lies at a point near k = (0, 0.44, 0.89). Here k is in the reciprocal axes of the conventional cell."]}, "run_times": {"relaxation_and_ground_state": ["The learned potential PET-OMat, first guess at the structure, which DFT may not use (8 atoms): 16 s on 4 vCPUs (AMD EPYC).", "Our DFT code, r²SCAN single point, 2 runs (8 atoms): 8 s (162 k-points, spin-polarised) and 9 s (9×9×9 k-mesh) on 4 vCPUs (Intel Xeon).", "Our DFT code, r²SCAN relaxation (8 atoms, 162 k-points, 7 steps): 12 s on 4 vCPUs (Intel Xeon).", "Our DFT code, r²SCAN single point with band energies, 2 runs (8 atoms, 5×5×5 k-mesh): 6 s (bands at 18 k-points) and 8 s (bands at 113 k-points) on 4 vCPUs (Intel Xeon).", "Together these used 3.9 vCPU-minutes."]}}